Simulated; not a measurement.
{"formula": "LaPt2In", "space_group": "P6_3/mmc", "property": "surface energy and work function", "of": {"face": "(1 0 -1 3)", "termination": "half a plane of In, with LaPt2 at 1.04 Å beneath it as cut"}, "method": {"name": "r²SCAN on a slab", "program": "dft", "known_error": "In our r²SCAN tests, work functions were 0.2 eV too low on average and up to 0.7 (37 faces of 16 crystals), and five elements' mean surface energies within 21% of measurement; compounds' are untested."}, "notes": ["The surface stress is rough: in our test on one face of a metal, it went from 0.8 to 1.9 N/m with the mesh and the thickness.", "The cut leaves half of one plane on each side, and a face that ends in a whole plane can have very different values.", "The slab is bare and stoichiometric. A learned potential (PET-OMat) chose its cut and starting positions, from which r²SCAN relaxed it. A reconstruction may have been missed, and no other thickness was tried.", "The values leave out spin–orbit coupling."], "caution": "The crystal's structure or ground state is in some doubt; see the notes after the results.", "structure": {"cell": {"a": 4.629, "c": 9.502}, "sites": [["La", "2c", "1/3", "2/3", 0.25], ["Pt", "4f", "1/3", "2/3", 0.5803], ["In", "2a", 0, 0, 0]], "relaxed_in": "r²SCAN", "starting_structure": "a calculated one from the Alexandria database", "slab": {"atoms": 80, "thickness_A": 12.4, "surface_cell": {"a": 4.63, "b": 30.65, "gamma": 90.0}}}, "values": {"surface_energy_J_per_m2": 1.03, "work_function_eV": 3.43, "tensile_surface_stress_averaged_over_directions_N_per_m": 1.2, "outer_atoms_move_out_from_slab_middle_A": {"In": -0.11}}, "ground_state": {"method": "r²SCAN", "program": "dft", "energy_above_hull_meV_per_atom": 5, "magnetic_order": "none"}, "notes_on_the_results": {"notes": ["The cut breaks 14.1 La–Pt (3.12 to 3.14 Å), 12.7 La–In (3.58 Å), 7.0 Pt–In (2.78 Å) and 7.0 Pt–Pt (3.08 to 3.22 Å) bonds per nm², for the two new faces together.", "Another cut of this face gives 1.04 J/m², as the mean of its two sides.", "The remaining notes are on the crystal's structure and ground state.", "Another structure of this formula, one built by analogy with a form of LiLaPt₂, in space group Pnma, lies 5 meV per atom below the crystal."]}, "run_times": {"this_property": ["The learned potential PET-OMat, first guess at the structure, which DFT may not use (8 atoms): 7 s on 4 vCPUs (AMD EPYC).", "The learned potential PET-OMat, screening and relaxations of candidate slabs, 3 runs (at most 112 atoms): from 40 s (1 face) to 4.3 min (13 faces) on 16 vCPUs, summing to 6.3 min.", "r²SCAN relaxation in a fixed cell, 7 runs (cell with vacuum): from 13 s (16 atoms, 64 k-points, 5 steps) to 9.3 min (80 atoms, 16 k-points, 6 steps) on 16 vCPUs, summing to 19 min.", "r²SCAN single point, 11 runs: from 18 s (16 atoms, 588 k-points) to 3.2 min (40 atoms, 48 k-points, cell with vacuum) on 16 vCPUs, summing to 17 min.", "r²SCAN single point, 2 runs (8 atoms): 22 s (1,008 k-points) and 89 s (1,224 k-points) on 4 vCPUs (Intel Xeon).", "Together these used 11 vCPU-hours.", "These runs were for 7 cuts of its faces together."]}}